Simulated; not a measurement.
{"formula": "Rb2NpI5Cl", "space_group": "I4mm", "property": "relaxed structure and formation energy", "method": {"name": "r²SCAN+U (U = 1 eV on Np)", "program": "dft", "known_error": "On 18 oxides and halides of Np and Pu in our tests, each left out of the fit of its elements' energies, it missed measured formation enthalpies by 0.04 eV per atom on average, but, partly against estimated enthalpies, it put some halides 0.05 to 0.27 too low."}, "notes": ["A learned potential took the relaxation's first steps, and DFT finished it. No distortion of lower symmetry was looked for, except any that an order of spins or orbitals brings, so the crystal may be unstable against one.", "The values with spin–orbit coupling rest on a further run, with no atom moved and the spins started along c. All the others leave it out.", "The hull is built from a list of measured and predicted phases of these elements, in the same method. Most of those were relaxed by a learned potential and then loosely by DFT, which in a few left the potential's cell as it was.", "The energies of the metals with a U, and of O₂, F₂ and Cl₂, each have a shift that is fitted to measured formation enthalpies.", "In our tests on halides, partly against estimated enthalpies, the method favoured trivalent Np too much, by up to 0.25 eV per atom, which bears on the energy above the hull.", "A label such as I1 counts that element's sites, in the structure's order.", "The formation energy is relative to bcc Rb, Np's fitted energy, solid I₂ and Cl₂'s fitted energy.", "Our list of phases has no other structure of this formula, so none was compared.", "The moments on neptunium are the spins alone, without the orbital moment, which opposes the spin and is usually as large or larger. The real moments on neptunium, and their order, may be quite different, or they may vanish.", "Neptunium has no stable isotope, so this crystal is radioactive.", "Its gap is called direct or indirect in the zone of the magnetic cell, which is twice as large as the crystal's primitive cell and folds its bands.", "The formation energy isn't corrected for spin–orbit coupling.", "In our tests on NpO₂ and PuO₂, the gap in r²SCAN+U was 0.9 to 1.4 eV too narrow (against the measured gaps in McCleskey et al., J. Appl. Phys. 113, 013515, 2013).", "With spin–orbit coupling a gap in r²SCAN+U is usually too narrow, so it needn't be nearer the real one than the gap without.", "r²SCAN+U can choose the wrong magnetic order, or give one to a crystal that really has none."], "caution": "Some of these results are doubtful; see the notes after them.", "values": {"formation_energy_eV_per_atom": -1.553, "energy_above_hull_meV_per_atom": 41, "band_gap_eV": 1.46, "gap_is_direct": false, "least_direct_gap_eV": 1.52, "density_g_per_cm3": 4.42, "volume_Å3_per_atom": 44.98, "magnetic_order": "antiferromagnetic", "kind_of_order_is_decided_in_this_method": true, "net_moment_μB_per_formula_unit": 0.0, "band_gap_with_spin_orbit_eV": 1.3, "dimensions_of_bonding": 3, "is_polar": true, "nearest_neighbours_Å": {"Np–Cl": 2.57, "Np–I": 2.97, "Rb–I": 4.09}, "neighbours": {"Rb": "10 I (4 at 4.09, 4 at 4.13 and 2 at 4.25 Å)", "Np": "1 Cl at 2.57 Å and 5 I (1 at 2.97 and 4 at 3.01 Å) [NpClI₅ octahedron]", "I1": "1 Np at 2.97 Å and 4 Rb at 4.25 Å", "I2": "1 Np at 3.01 Å and 4 Rb (2 at 4.09 and 2 at 4.13 Å)", "Cl": "1 Np at 2.57 Å"}, "shortest_distances_of_other_pairs_Å": {"Rb–Cl": 4.25}, "lowest_mixture_of_other_formulas": [{"formula": "Rb2NpI5", "space_group": "Pnma", "share_of_atoms": 0.593, "formation_energy_eV_per_atom": -1.625, "structure_is_from": "Alexandria"}, {"formula": "RbI3", "space_group": "Pnma", "share_of_atoms": 0.222, "formation_energy_eV_per_atom": -0.909, "structure_is_from": "the Materials Project"}, {"formula": "NpCl3", "space_group": "P6_3/m", "share_of_atoms": 0.148, "formation_energy_eV_per_atom": -2.461, "structure_is_from": "the Materials Project"}, {"formula": "RbI", "space_group": "Fm-3m", "share_of_atoms": 0.037, "formation_energy_eV_per_atom": -1.728, "structure_is_from": "the Materials Project"}], "energy_above_that_mixture_meV_per_atom": 41}, "structure": {"cell": {"a": 8.489, "c": 11.237}, "sites": [["Rb", "4b", 0, 0.5, 0], ["Np", "2a", 0, 0, 0.2453], ["I", "2a", 0, 0, 0.51], ["I", "8c", 0.2509, 0.2509, 0.2524], ["Cl", "2a", 0, 0, 0.0169]], "relaxed_in": "r²SCAN+U (U = 1 eV on Np)", "before_relaxation": {"source": "a calculated one from the Alexandria database", "space_group": "I4mm", "cell": {"a": 8.571, "c": 11.406}, "sites": [["Rb", "4b", 0, 0.5, 0], ["Np", "2a", 0, 0, 0.2471], ["I", "2a", 0, 0, 0.5088], ["I", "8c", 0.249, 0.249, 0.2533], ["Cl", "2a", 0, 0, 0.0223]]}}, "notes_on_the_results": {"notes": ["The spins lie 8.2 Å or more apart and hardly couple, so they would be paramagnetic at all but the lowest temperatures.", "Occupations of the f shells' natural orbitals, out of 1 for each spin, with U = 1 eV on Np: Np, majority 1.00 × 3, 0.20, 0.18 × 2, 0.00 and minority 0.10, 0.09 × 2, 0.02 × 3, 0.00. These 5f orbitals are found without spin–orbit coupling, which would mix them, so the real states are combinations of them.", "The electrons with a U may settle in several states, and this is the lowest that a search found in this cell."]}, "run_times": {"relaxation_and_ground_state": ["The learned potential PET-OMat, first guess at the structure, which DFT may not use (9 atoms): 8 s on 4 vCPUs (Intel Xeon).", "r²SCAN+U single point, 9 runs: from 24 s (9 atoms, 3×3×3 k-mesh, light settings) to 4.2 min (18 atoms, 16 k-points, spin-polarised, light settings) on 4 vCPUs (Intel Xeon), summing to 15 min.", "r²SCAN+U search for the lowest filling of the orbitals, 2 runs (spin-polarised, light settings): 33 s (18 atoms, 4 k-points) and 11 min (9 atoms, 2×2×2 k-mesh) on 4 vCPUs (Intel Xeon).", "r²SCAN+U relaxation (9 atoms, 3×3×3 k-mesh, spin-polarised, 8 steps): 7.6 min on 4 vCPUs (Intel Xeon).", "r²SCAN+U relaxation, 3 runs (spin-polarised, 2 steps): from 60 s (9 atoms, 5×5×5 k-mesh) to 3.3 min (18 atoms, 54 k-points) on 16 vCPUs (Intel Xeon), summing to 5.5 min.", "r²SCAN+U single point with band energies, 3 runs (18 atoms, spin-polarised): from 82 s (54 k-points, bands at 16 k-points) to 2.9 min (54 k-points, bands at 19 k-points) on 16 vCPUs (Intel Xeon), summing to 5.8 min.", "r²SCAN+U+SOC single point with band energies, 2 runs (18 atoms, 8 k-points): 6.8 min (bands at 10 k-points) and 41 min (with a search for the band edges over many further k-points) on 16 vCPUs (Intel Xeon).", "Together these used 18 vCPU-hours."]}}